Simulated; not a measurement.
{"formula": "Ce6U3O17", "space_group": "C2", "property": "a calculation that gave no result", "of": {"calculation": "relaxation and ground state"}, "method": {"name": "r²SCAN+U (U = 1 eV on Ce and 1 eV on uranium)", "program": "dft"}, "structure": {"left_out_as_possibly_compressed": true, "relaxed_in": null, "starting_structure": "a guess, made by putting other elements into another crystal's structure, and relaxing or resizing it with learned potentials"}, "notes_on_the_results": {"notes": ["It was stopped before it finished."]}, "run_times": {"relaxation_and_ground_state": ["The learned potential PET-OMat, first guess at the structure, which DFT may not use (26 atoms): 9 s on 4 vCPUs (AMD EPYC).", "r²SCAN+U single point, with its SCF unconverged, 19 runs (spin-polarised): from 3.5 min to 31 min (both of those: 26 atoms, 72 k-points, light settings) on 16 vCPUs, summing to 3.7 h.", "r²SCAN+U single point, with its SCF unconverged, 2 runs (52 atoms, 144 k-points, spin-polarised): 52 to 70 min each on 32 vCPUs.", "r²SCAN+U single point, 98 runs: from 73 s (26 atoms, 30 k-points, spin-polarised) to 49 min (26 atoms, 72 k-points, spin-polarised, light settings) on 16 vCPUs, summing to 20 h.", "r²SCAN+U single point, 5 runs (spin-polarised): from 19 min (26 atoms, 288 k-points) to 3.5 h (52 atoms, 54 k-points, light settings) on 32 vCPUs, summing to 6.7 h.", "r²SCAN+U search for the lowest filling of the orbitals (26 atoms, 15 k-points, spin-polarised, light settings): 31 min on 4 vCPUs (Intel Xeon).", "r²SCAN+U relaxation, with its SCF unconverged, 4 runs (26 atoms, 120 k-points, spin-polarised): 11 to 21 min each on 16 vCPUs (Intel Xeon), summing to 56 min.", "r²SCAN+U relaxation, with its SCF unconverged, 2 runs (52 atoms, 72 k-points, spin-polarised): 16 to 23 min each on 32 vCPUs.", "r²SCAN+U relaxation, 3 runs (26 atoms, 120 k-points, spin-polarised): from 62 min to 1.9 h (both of those: 13 steps) on 32 vCPUs, summing to 4.6 h.", "r²SCAN+U relaxation, out of memory (52 atoms, 72 k-points, spin-polarised): 7 s on 32 vCPUs (Intel Xeon).", "r²SCAN+U single point, out of memory (52 atoms, 144 k-points, spin-polarised): 4 s on 32 vCPUs (Intel Xeon).", "Together these used 847 vCPU-hours."]}}